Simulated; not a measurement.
{"material": "amorphous Ga₀.₅Si₀.₅O₁.₅N₀.₁₇ on 4H-SiC", "family": "amorphous insulators on GaN and silicon carbide", "design": {"channel": "4H-SiC", "host": "Si", "guest": "Ga", "share": 0.5, "nitrogen": 0.1}, "what": "one cell of amorphous Ga₀.₅Si₀.₅O₁.₅N₀.₁₇", "formula": "Ga23N7O70Si23", "method": "Quenched from the melt with the learned potential PET-MAD, which also gave the vibrations, and relaxed with its cell in r²SCAN (our DFT code). The gap with vibrations is from one snapshot, so its difference from the gap at rest is noisy. A gap is at Γ. It passes over one filled level for every 20 anions, and up to as many empty ones that are spread over fewer than ten atoms. The optical permittivity is from r²SCAN in VASP.", "check_against_measurements": {"summary": "Barriers for holes were compared with 18 photoemission values from three groups, mostly of simple oxides on GaN. A change of insulator within one group's values was 0.63 eV off, against 1.03 eV for predicting no change, but among the metal oxides alone it was hardly better than predicting no change. Barriers for electrons failed the same check (1.6 eV off, no better than no change), and oxynitrides, the interface's own dipole and the other properties are unchecked.", "properties": {"barrier for holes": {"bar": "missed, with an error in a change of 0.63 eV, where 0.5 was allowed and predicting no change gives 1.03", "least_change_taken_as_resolved": "0.65 eV"}}, "failed": {"barrier for electrons": "an error in a change of 1.63 eV, against a bar of 0.50 and 1.60 for predicting no change"}}, "known_limit": "Against 12 measured cases on GaN and SiC, ten of this method's conduction edges were within about 0.8 eV, as often high as low. MgO's was about 3 eV too low, and that of an oxide of Al and Ti 1.5 eV too high. So a change in the barrier for electrons between insulators was no better than predicting none.", "caveats": ["By our own rule, a cell is partly crystallised if its cations' strongest Bragg peak is over half a perfect crystal's. Glassy ones have 0.15 to 0.4 of it, and some lie between.", "The hybrid's gaps of these glasses can miss those of real films by about 2 eV either way. Silica's is 9.9 eV against a measured 8.9 (Afanas'ev and Stesmans, 2000), and MgO's barriers on GaN are 2.3 eV for holes and 0.1 for electrons, against a measured 1.2 and 2.8 (Supardan and colleagues, 2019)."], "quench_ps": 14.1, "partly_crystallised": false, "density_g_cm3": 3.239, "optical_permittivity_zz": 2.583, "gap_ev": {"r2scan": 3.483, "hse06": 4.567, "dielectric_dependent_pbe0": 6.638, "dielectric_dependent_pbe0_with_vibrations": 6.167}, "cations": {"Ga": {"anions_around": 4.043, "median_bond_angstrom": 1.857}, "Si": {"anions_around": 4.0, "median_bond_angstrom": 1.627}}, "largest_force_left_ev_angstrom": 0.037, "structure_from_learned_potential": {"lattice_angstrom": [[12.122, 0.0, 0.0], [0.0, 12.122, 0.0], [0.0, 0.0, 12.122]], "sites_fractional": [["O", 0.6765, 0.8836, 0.603], ["O", 0.7009, 0.812, 0.4017], ["N", 0.7421, 0.0432, 0.2376], ["O", 0.2722, 0.7112, 0.7464], ["O", 0.8049, 0.4887, 0.5224], ["O", 0.5401, 0.1924, 0.685], ["O", 0.1235, 0.987, 0.1159], ["Si", 0.9343, 0.5856, 0.8253], ["O", 0.0724, 0.3662, 0.9171], ["O", 0.7536, 0.6064, 0.3483], ["O", 0.5753, 0.9886, 0.7543], ["N", 0.4844, 0.9057, 0.2983], ["O", 0.1709, 0.7004, 0.4902], ["O", 0.5292, 0.7774, 0.7297], ["Ga", 0.9766, 0.2645, 0.6743], ["O", 0.2529, 0.0578, 0.9529], ["Si", 0.4122, 0.4787, 0.8316], ["Ga", 0.0856, 0.1372, 0.1624], ["O", 0.3243, 0.6868, 0.3383], ["Si", 0.0655, 0.8913, 0.2016], ["O", 0.1573, 0.6033, 0.2248], ["Si", 0.135, 0.4199, 0.5311], ["Si", 0.3093, 0.1609, 0.3023], ["Ga", 0.1984, 0.588, 0.7222], ["Si", 0.8785, 0.039, 0.2716], ["O", 0.7379, 0.1076, 0.0111], ["Ga", 0.8614, 0.8477, 0.8519], ["O", 0.0269, 0.3673, 0.584], ["O", 0.4543, 0.5427, 0.9382], ["Ga", 0.2435, 0.6423, 0.0991], ["Ga", 0.1221, 0.2186, 0.8833], ["Ga", 0.4341, 0.9921, 0.169], ["O", 0.8944, 0.6398, 0.1354], ["O", 0.722, 0.8328, 0.8128], ["Si", 0.9431, 0.9976, 0.5147], ["Si", 0.3447, 0.1429, 0.8958], ["Ga", 0.1857, 0.9513, 0.4268], ["O", 0.1396, 0.6269, 0.9901], ["O", 0.6977, 0.3982, 0.3376], ["O", 0.3483, 0.4645, 0.3851], ["Si", 0.8613, 0.5195, 0.0756], ["O", 0.8317, 0.2849, 0.6862], ["Ga", 0.411, 0.7007, 0.6928], ["N", 0.7053, 0.7877, 0.1897], ["Si", 0.6825, 0.7115, 0.3059], ["O", 0.4255, 0.3609, 0.5568], ["Ga", 0.5163, 0.4698, 0.5967], ["N", 0.9317, 0.9142, 0.2252], ["O", 0.8806, 0.8788, 0.5214], ["O", 0.4514, 0.5454, 0.7176], ["Si", 0.3441, 0.3511, 0.4544], ["Ga", 0.4408, 0.749, 0.258], ["O", 0.6262, 0.3938, 0.6892], ["Ga", 0.8435, 0.8164, 0.1365], ["Ga", 0.2748, 0.5288, 0.2812], ["O", 0.148, 0.8836, 0.3022], ["O", 0.9605, 0.9419, 0.7934], ["O", 0.9064, 0.8365, 0.9997], ["O", 0.3758, 0.2505, 0.3725], ["Si", 0.3002, 0.7254, 0.4659], ["O", 0.0646, 0.549, 0.7969], ["O", 0.5761, 0.0089, 0.1169], ["Ga", 0.0171, 0.6506, 0.2211], ["Si", 0.9333, 0.0659, 0.7572], ["O", 0.0631, 0.1973, 0.0287], ["O", 0.8965, 0.0556, 0.4043], ["O", 0.7392, 0.4799, 0.1036], ["O", 0.2663, 0.2466, 0.8699], ["Si", 0.6254, 0.8675, 0.7277], ["Ga", 0.148, 0.4911, 0.9184], ["O", 0.3937, 0.6786, 0.5441], ["O", 0.5996, 0.5295, 0.492], ["O", 0.2933, 0.4934, 0.1264], ["O", 0.4414, 0.1736, 0.9828], ["O", 0.6261, 0.2247, 0.1538], ["Si", 0.4873, 0.0688, 0.6939], ["O", 0.3053, 0.8625, 0.474], ["O", 0.3299, 0.9142, 0.0966], ["Ga", 0.6442, 0.9208, 0.2477], ["O", 0.4647, 0.3554, 0.8185], ["Si", 0.0621, 0.6301, 0.457], ["O", 0.9574, 0.7189, 0.8411], ["O", 0.4557, 0.0234, 0.5713], ["Si", 0.7665, 0.1873, 0.906], ["O", 0.91, 0.0724, 0.6217], ["O", 0.0992, 0.5029, 0.4275], ["O", 0.3019, 0.0492, 0.3807], ["Si", 0.8588, 0.597, 0.5917], ["O", 0.7786, 0.6983, 0.5688], ["Si", 0.572, 0.292, 0.766], ["O", 0.2074, 0.4972, 0.6094], ["O", 0.1898, 0.1887, 0.2551], ["Ga", 0.4782, 0.2545, 0.1039], ["N", 0.8475, 0.5492, 0.7226], ["O", 0.1707, 0.8523, 0.9516], ["Si", 0.707, 0.5011, 0.42], ["O", 0.9876, 0.6821, 0.3615], ["O", 0.9861, 0.6258, 0.5671], ["N", 0.0349, 0.1632, 0.7713], ["O", 0.0758, 0.9864, 0.515], ["O", 0.9472, 0.1384, 0.2141], ["O", 0.9537, 0.431, 0.1172], ["O", 0.5576, 0.6676, 0.2989], ["O", 0.216, 0.3239, 0.4863], ["Ga", 0.4412, 0.5191, 0.0849], ["Ga", 0.4244, 0.9613, 0.4398], ["Si", 0.6766, 0.1024, 0.1285], ["Ga", 0.9675, 0.3177, 0.0212], ["O", 0.8189, 0.1005, 0.8192], ["Ga", 0.7779, 0.4176, 0.6809], ["O", 0.6558, 0.2499, 0.8596], ["N", 0.5053, 0.3987, 0.1492], ["Si", 0.7604, 0.8214, 0.5228], ["O", 0.3917, 0.6792, 0.1263], ["O", 0.8457, 0.2848, 0.9464], ["O", 0.3866, 0.0825, 0.7832], ["Si", 0.2248, 0.9488, 0.0223], ["Ga", 0.6523, 0.3919, 0.193], ["O", 0.0728, 0.7738, 0.1342], ["O", 0.3959, 0.1384, 0.1991], ["Ga", 0.0492, 0.7658, 0.9695], ["O", 0.8884, 0.5385, 0.9423], ["O", 0.275, 0.4867, 0.8322]]}, "structure_after_r2scan": {"lattice_angstrom": [[12.088, -0.285, -0.06], [-0.285, 12.222, -0.333], [-0.06, -0.333, 12.049]], "sites_fractional": [["O", 0.6921, 0.8853, 0.624], ["O", 0.6934, 0.8067, 0.4188], ["N", 0.7437, 0.0423, 0.2284], ["O", 0.2764, 0.7056, 0.7514], ["O", 0.8041, 0.4906, 0.5167], ["O", 0.5363, 0.1912, 0.6893], ["O", 0.1195, 0.986, 0.111], ["Si", 0.9353, 0.5838, 0.8243], ["O", 0.0789, 0.3682, 0.9221], ["O", 0.7472, 0.6088, 0.3494], ["O", 0.5781, 0.9955, 0.7636], ["N", 0.4841, 0.9061, 0.2936], ["O", 0.1743, 0.6941, 0.4962], ["O", 0.5324, 0.7827, 0.7412], ["Ga", 0.9715, 0.2522, 0.6643], ["O", 0.2502, 0.0552, 0.9519], ["Si", 0.4136, 0.4821, 0.8298], ["Ga", 0.0861, 0.1356, 0.1584], ["O", 0.3233, 0.6894, 0.3403], ["Si", 0.0653, 0.8951, 0.2006], ["O", 0.1569, 0.6039, 0.2223], ["Si", 0.1273, 0.4105, 0.5198], ["Si", 0.3153, 0.1589, 0.3011], ["Ga", 0.198, 0.5837, 0.7186], ["Si", 0.8788, 0.0387, 0.2698], ["O", 0.7286, 0.112, 0.0054], ["Ga", 0.8639, 0.8466, 0.8596], ["O", 0.0214, 0.3482, 0.5685], ["O", 0.4538, 0.546, 0.9425], ["Ga", 0.2485, 0.6411, 0.1014], ["Ga", 0.1238, 0.2232, 0.8837], ["Ga", 0.4313, 0.9843, 0.1649], ["O", 0.8915, 0.6433, 0.1392], ["O", 0.7193, 0.8468, 0.8366], ["Si", 0.9431, 0.0013, 0.5112], ["Si", 0.3425, 0.1361, 0.8917], ["Ga", 0.1893, 0.9609, 0.4291], ["O", 0.145, 0.6294, 0.9899], ["O", 0.6963, 0.3979, 0.3321], ["O", 0.3441, 0.4716, 0.3857], ["Si", 0.8625, 0.5204, 0.0739], ["O", 0.829, 0.2822, 0.6798], ["Ga", 0.4147, 0.7015, 0.6969], ["N", 0.7035, 0.7845, 0.1997], ["Si", 0.6765, 0.712, 0.3147], ["O", 0.4157, 0.3662, 0.5565], ["Ga", 0.5205, 0.4666, 0.6003], ["N", 0.9321, 0.9137, 0.2278], ["O", 0.8846, 0.8801, 0.5189], ["O", 0.456, 0.5487, 0.7191], ["Si", 0.3403, 0.3578, 0.4472], ["Ga", 0.4423, 0.7491, 0.2602], ["O", 0.6276, 0.3914, 0.6862], ["Ga", 0.8421, 0.8056, 0.1414], ["Ga", 0.2716, 0.5342, 0.2836], ["O", 0.1528, 0.8945, 0.2987], ["O", 0.9508, 0.947, 0.7939], ["O", 0.9059, 0.8283, 0.0052], ["O", 0.3818, 0.2609, 0.3625], ["Si", 0.3003, 0.7324, 0.4691], ["O", 0.0635, 0.5459, 0.7956], ["O", 0.5729, 0.0017, 0.1114], ["Ga", 0.02, 0.6534, 0.2225], ["Si", 0.9272, 0.0682, 0.7593], ["O", 0.0684, 0.2048, 0.0323], ["O", 0.8917, 0.0563, 0.4049], ["O", 0.7406, 0.4743, 0.0983], ["O", 0.2705, 0.2404, 0.8701], ["Si", 0.6298, 0.8754, 0.7436], ["Ga", 0.1511, 0.4951, 0.9136], ["O", 0.397, 0.6964, 0.5462], ["O", 0.599, 0.5267, 0.4935], ["O", 0.2942, 0.4943, 0.1288], ["O", 0.4449, 0.1677, 0.976], ["O", 0.623, 0.2206, 0.1576], ["Si", 0.4901, 0.0648, 0.6975], ["O", 0.3021, 0.8688, 0.4725], ["O", 0.3212, 0.9095, 0.0888], ["Ga", 0.6422, 0.92, 0.2373], ["O", 0.4674, 0.3619, 0.8167], ["Si", 0.0619, 0.6232, 0.4597], ["O", 0.9586, 0.7175, 0.8389], ["O", 0.4687, 0.0136, 0.5721], ["Si", 0.7631, 0.1925, 0.9062], ["O", 0.9086, 0.0758, 0.6212], ["O", 0.0911, 0.4961, 0.4238], ["O", 0.3119, 0.056, 0.3861], ["Si", 0.8589, 0.5983, 0.5946], ["O", 0.7861, 0.7013, 0.5789], ["Si", 0.573, 0.2964, 0.768], ["O", 0.2006, 0.4883, 0.6054], ["O", 0.1941, 0.1778, 0.2565], ["Ga", 0.4768, 0.2472, 0.1039], ["N", 0.845, 0.5471, 0.7213], ["O", 0.1584, 0.8537, 0.9387], ["Si", 0.7045, 0.5026, 0.4173], ["O", 0.9908, 0.6764, 0.3659], ["O", 0.9883, 0.6233, 0.5713], ["N", 0.0302, 0.168, 0.7724], ["O", 0.0767, 1.0, 0.5115], ["O", 0.9509, 0.1368, 0.2164], ["O", 0.9585, 0.4441, 0.1191], ["O", 0.5505, 0.6649, 0.3032], ["O", 0.2106, 0.3221, 0.4677], ["Ga", 0.4419, 0.5118, 0.0856], ["Ga", 0.4279, 0.9622, 0.436], ["Si", 0.6737, 0.1009, 0.125], ["Ga", 0.9759, 0.323, 0.0276], ["O", 0.8122, 0.1066, 0.8149], ["Ga", 0.7808, 0.412, 0.67], ["O", 0.6585, 0.2604, 0.8612], ["N", 0.5063, 0.3943, 0.1413], ["Si", 0.764, 0.8206, 0.5342], ["O", 0.3953, 0.6828, 0.1247], ["O", 0.8493, 0.2859, 0.9561], ["O", 0.3815, 0.0724, 0.7774], ["Si", 0.2189, 0.9473, 0.0159], ["Ga", 0.6528, 0.3885, 0.1869], ["O", 0.0737, 0.7739, 0.1356], ["O", 0.3979, 0.1303, 0.1962], ["Ga", 0.0475, 0.7593, 0.9727], ["O", 0.8925, 0.5396, 0.9421], ["O", 0.2761, 0.4847, 0.8259]]}, "run_times": ["r²SCAN and HSE06 on the channel's crystal in our DFT code (8 atoms): 8 s on 16 vCPUs (Intel Xeon).", "melt, quench and vibrations of the glass with PET-MAD, 6 runs (123 atoms): 1,172 to 3,433 s each on 4 vCPUs (AMD EPYC, Intel Xeon).", "r²SCAN relaxation of the glass in our DFT code, 6 runs (123 atoms): 211 to 495 s each on 16 vCPUs (AMD EPYC, Intel Xeon).", "levels of the glass in our DFT code, once with HSE06 and twice with dielectric-dependent PBE0, 6 runs (123 atoms): 395 to 811 s each on 16 vCPUs (AMD EPYC, Intel Xeon).", "melt and quench of the insulator on the channel with PET-MAD, 10 runs (292 atoms): 1,325 to 2,921 s each on 16 vCPUs (AMD EPYC).", "r²SCAN relaxation of the stack in our DFT code, 10 runs (388 atoms): 218 to 631 s each on 16 vCPUs (Intel Xeon)."]}